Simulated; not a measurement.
{"formula": "YAgTe2", "space_group": "P-42_1m", "property": "point defect", "of": {"defect": "Ag on Y's site"}, "method": {"name": "DD-RSH-CAM supercell at one k-point, with the atoms held where r²SCAN+rVV10 left them after a search in PBEsol, and corrected for its size", "program": "VASP 6.6.1, with our DFT code for the band gap and the permittivities, and pydefect 0.10.1 for the correction", "known_error": "This sort of defect wasn't checked systematically, but donors' levels deeper than 0.1 eV were 0.4 eV from measured ones on average, and anion vacancies' 0.2 eV."}, "notes": ["Charges from 0 to −4 were calculated, in a supercell of 48 atoms whose images lie 10.1 Å apart. There, at one mean-value k-point, away from Γ, VASP relaxed 18 defect structures with PBEsol, and then, with r²SCAN+rVV10, the best at each charge that the defect held. A relaxation stops, often at its first step in the second functional, once it is predicted to gain under 4 meV more in the first or 8 meV in the second, and that gain is counted. One that runs out of steps may have up to 50 meV left. The size correction (after Kumagai and Oba) uses a static permittivity of 16.3 to 17.8 by axis.", "Each charge's spin was chosen at a k-point that splits degenerate levels, and in PBEsol unless another came close there, so a higher one may be the true one. Only the nearest neighbours are listed, so longer bonds may be left out.", "The remaining notes are on the crystal's structure and ground state.", "r²SCAN+rVV10 puts Cu's and Ag's filled d levels too high, so such a compound's gap is typically 0.6 to 1.1 eV too narrow, and can close."], "caution": "Some of these results are doubtful; see the notes after them.", "values": {"host_band_gap_eV": 1.51, "stable_charges": [0, -1, -2], "further_charges_may_be_stable": true, "transition_levels": [{"charges": "0/-1", "above_valence_band_eV": null, "below_conduction_band_eV": null}, {"charges": "-1/-2", "above_valence_band_eV": null, "below_conduction_band_eV": null}]}, "structure": {"cell": {"a": 7.114, "c": 4.633}, "sites": [["Ag", "2a", 0, 0, 0], ["Y", "2c", 0, 0.5, 0.2001], ["Te", "4e", 0.2026, 0.7026, 0.7129]], "relaxed_in": "r²SCAN+rVV10", "starting_structure": "a calculated one from the Materials Project"}, "ground_state": {"method": "r²SCAN+rVV10", "program": "our DFT code", "energy_above_hull_meV_per_atom": 2, "magnetic_order": "none"}, "notes_on_the_results": {"notes": ["VASP then ran DD-RSH-CAM on three of the defect's structures and on the perfect cell, with the atoms held. Those are the states that were stable in r²SCAN or might become so, with any other spin that lay lowest in PBEsol but that neither of the two could hold, and the hybrid hasn't tested any other charge. The valence-band top is the perfect cell's highest level, moved by r²SCAN's step from its k-point to the true top, and the gap of 1.5 eV is DD-RSH-CAM's by our DFT code. These values leave out spin–orbit coupling, which narrows the ground state's gap by 0.03 eV. DD-RSH-CAM's share of exact exchange falls from 100% at short range to 10% at long range, which is the inverse of the crystal's electronic permittivity, and is half way between at 0.4 Å.", "A carrier is widely spread in the hybrid. In so small a cell its exchange with itself and the size correction then make its level too deep, so that isn't settled. In our tests such acceptors came out 0.15 to 0.35 eV deeper than measured.", "As the Fermi level rises through the gap, the defect's charge goes from 0 to −1, then −2. (0/−1) isn't settled, and came out 0.13 eV above the valence-band top and 1.38 eV below the conduction-band bottom. (−1/−2) isn't settled, and came out 0.14 eV above the valence-band top and 1.38 eV below the conduction-band bottom. No positive state was found to be stable in the gap.", "Counting from the valence-band top, the study from r²SCAN+rVV10's energies, in HSE06's gap of 1.4 eV, has (0/−1) shallow, about 0.019 eV from the valence-band top by a hydrogen-like model; (−1/−2) shallow, about 0.078 eV from the valence-band top by a hydrogen-like model.", "At a charge of −2, it has 4 Te at 2.77 to 3.16 Å and 2 Ag at 3.03 to 3.07 Å, where Y had 6 Te at 3.02 to 3.13 Å and 4 Ag at 3.68 Å (of which 2 Ag are now 4.35 to 4.43 Å away and 2 Te are now 3.69 to 3.73 Å away), and lies 0.9 Å off the site. At a charge of −1, with one unpaired electron and 42% of the atoms' spin on five Te, it has 4 Te at 2.72 to 3.26 Å and 2 Ag at 2.98 to 3.02 Å, where Y had 6 Te at 3.02 to 3.13 Å and 4 Ag at 3.68 Å (of which 2 Ag are now 4.41 to 4.60 Å away and 2 Te are now 3.79 to 3.87 Å away), and lies 1.1 Å off the site. At a charge of 0, with two unpaired electrons and 48% of the atoms' spin on six Te, it has 6 Te at 2.96 to 3.06 Å and 4 Ag at 3.65 to 3.80 Å, where Y had 6 Te at 3.02 to 3.13 Å and 4 Ag at 3.68 Å.", "At a charge of 0 and −1 a carrier has a wide orbital, which in so small a cell gains up to 0.17 eV too much by exchange with itself, so it may be bound that much less.", "Where Ag has a partly filled d or f shell, its levels are less sure, since its structures and spins come from semilocal functionals, and a hybrid too can misplace such a shell. No run was made at a positive charge, since the search stops where PBEsol shows no level of the defect's own for more holes, so such a state isn't ruled out.", "The remaining notes are on the crystal's structure and ground state.", "Only estimates put some other structures of this formula higher, so one may still be lower. They rest on stored DFT results in our DFT code's r²SCAN, shifted by a fit to the scale of our DFT code's r²SCAN+rVV10. Only the shift depends on structures that a learned potential relaxed."]}, "run_times": {"this_property": ["Our DFT code, r²SCAN DFPT permittivity and Born charges with their ground state (8 atoms, 90 k-points, further k-points of its own for the field's response): 39 s on 16 vCPUs (AMD EPYC).", "Our DFT code, RPA@r²SCAN dielectric matrix at one q-point with its ground state (8 atoms, 2 k-points, 978 empty bands, 150 eV screening cutoff): 17 s on 16 vCPUs (AMD EPYC).", "Our DFT code, DD-RSH-CAM single point (8 atoms, 64 k-points): 34 s on 16 vCPUs (AMD EPYC 9R45).", "Our DFT code, DD-RSH-CAM's screened stand-in single point with band energies (8 atoms, 64 k-points, bands at 2 k-points): 42 s on 16 vCPUs (AMD EPYC 9R45).", "Our DFT code, r²SCAN single point, 2 runs (8 atoms): 10 s (48 k-points) and 25 s (160 k-points) on 4 vCPUs.", "Our DFT code, r²SCAN single point with band energies, 5 runs (8 atoms): from 9 s (48 k-points, bands at 6 k-points) to 16 s (48 k-points, bands at 46 k-points) on 4 vCPUs, summing to 64 s.", "Our DFT code, HSE06 single point with band energies (8 atoms, 64 k-points, bands at 2 k-points): 65 s on 16 vCPUs (AMD EPYC).", "Our DFT code, r²SCAN DFPT Γ-point phonons, permittivity and Born charges with their ground state (8 atoms, 90 k-points, further k-points of its own for the field's response): 65 s on 16 vCPUs (AMD EPYC).", "pydefect, finite-size charge corrections, 18 runs: 2 s each on 4 vCPUs, summing to 36 s.", "Its runs, timed or not, include those on the perfect crystal, and the semilocal search for the defect's structures."]}}